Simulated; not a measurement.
{"material": "Au(111) on HfO₂(110) (polar orthorhombic hafnia structure)", "family": "metal films on oxides and halides", "design": {"metal": "Au(111)", "substrate": "o-HfO2(110)"}, "interface": "Au(111) on HfO₂(110) (polar orthorhombic hafnia structure)", "metal_structure": "fcc", "model": "A clean film on a clean face, at 0 K. It is strained to a common cell with at least six of its atoms to a layer, and never to a smaller one or a multiple of that, even where the two lattices match, so it usually meets the face at many different sites. The work of adhesion is the work to part them, or twice the metal's surface energy if that is less. The contact angle follows from it by the Young–Dupré equation.", "method": "r²SCAN+rVV10 with PAW at 450 eV, in the DFT code. The learned potential PET-MAD searched for the face's reconstruction and the film's placing, and DFT relaxed the lowest that it found, with the ceramic's lower half held and the film's outer layers rigid. There is no dipole correction. Each material's crystal and surface energy, and an insulator's band edges, were calculated once beforehand, and aren't among this design's timed runs.", "check_against_measurements": {"summary": "The work of adhesion was compared with published wetting, mostly read at second hand (Harding 1970, Ogino 1973, Li 1992, Gladkikh 2015, and others). Nearly all is of liquid drops, whose works were divided by 0.78, the median ratio of the liquids' measured tensions to the calculated surface energies. On 46 pairs, changes were 0.73 J/m² off, against 0.84 for predicting none, but changes of substrate alone were no better than predicting none, and Fe, Co and Ni on silica came out about 1 J/m² too low. So the least change is supported only for a change of metal. A single contact angle, fitted to all pairs, does better, at 0.60. Pairs that reacted in the laboratory were left out, though some are allowed here, such as Ti on MgO. The angle was not scored, and the height and the barrier are unchecked. Three pairs that were found later, on Y₂O₃ and BaTiO₃, were missed by 0.4 to 0.6 J/m², and leave those figures nearly as they are. Only 16 of the listed crystals were compared, so the rest are unchecked, as are films of Sb, Bi and compounds.", "properties": {"work of adhesion": {"bar": "missed, with an error in a change of 0.73 J/m² where at most 0.45 was allowed, and 73% of signs right where 80% were needed", "least_change_taken_as_resolved": "0.8 J/m²"}}, "failed": {"a work of adhesion's change between two substrates": "an error in a change of 0.68 J/m², against a bar of 0.45 and 0.60 for predicting no change"}}, "work_of_adhesion_J_per_m2": 1.04, "work_to_part_J_per_m2": 1.04, "work_to_part_before_sides_relax_J_per_m2": 1.18, "work_to_part_by_PET_MAD_J_per_m2": 0.5, "given_back_as_sides_relax_J_per_m2": {"film": 0.02, "ceramic": 0.12}, "contact_angle_degrees": 98, "metal_surface_energy_J_per_m2": 1.22, "ceramic_surface_energy_mean_of_both_faces_J_per_m2": 2.02, "first_layer_above_highest_ceramic_atom_angstrom": 2.34, "first_layer_to_nearest_ceramic_atom": {"Au–O": {"least_angstrom": 2.31, "mean_angstrom": 2.79, "film_atoms": 10, "film_atoms_near_the_least": 4, "near_means_within_angstrom": 0.35}, "Au–Hf": {"least_angstrom": 2.9, "mean_angstrom": 3.19, "film_atoms": 10, "film_atoms_near_the_least": 6, "near_means_within_angstrom": 0.35}}, "in_the_top_angstrom_of_a_cell_of_the_bare_face": "4 O and 2 Hf", "area_angstrom2": 73.1, "film_principal_strains": [0.0046, -0.0], "angle_as_laid_between_film_shortest_in_plane_bond_and_face_shortest_repeat_degrees": 29.9, "k_mesh": [5, 2, 1], "electron_barrier_with_HSE06_edges_eV": 3.58, "ceramic_HSE06_gap_on_its_mesh_eV": 6.14, "barrier_range_over_the_middle_atoms_eV": 0.29, "barrier_definition": "The bulk's HSE06 conduction edge, lined up on the electrostatic potential at the slab's middle atoms, less the slab's r²SCAN+rVV10 Fermi level. The range is the span of those atoms' line-ups. That span is between single sites of a thin, relaxed slab, and isn't the mean's error. In 173 test designs the innermost atoms alone moved the mean by at most about 0.25 eV.", "bulk_HSE06_and_r2SCAN_edges_seconds_on_16_CPUs": 103, "crystals": ["HfO₂ is indexed in Pca21, with a = 5.230 Å, b = 5.018 Å, c = 5.045 Å, as DFT relaxed it. It started from the Materials Project's entry mp-685097, which PET-MAD relaxed first."], "structure_relaxed_by_PET_MAD": {"cell_angstrom": [[0.0, 5.045, 0.0], [-14.496, 0.0, 0.0], [0.0, 0.0, 30.043]], "elements": ["O", "O", "O", "O", "O", "O", "Hf", "Hf", "Hf", "Hf", "O", "O", "O", "O", "Hf", "Hf", "Hf", "Hf", "O", "O", "O", "O", "O", "O", "O", "O", "O", "O", "O", "O", "Hf", "Hf", "Hf", "Hf", "O", "O", "O", "O", "Hf", "Hf", "Hf", "Hf", "O", "O", "O", "O", "O", "O", "O", "O", "O", "O", "O", "O", "Hf", "Hf", "Hf", "Hf", "O", "O", "O", "O", "Hf", "Hf", "Hf", "Hf", "O", "O", "O", "O", "O", "O", "Au", "Au", "Au", "Au", "Au", "Au", "Au", "Au", "Au", "Au", "Au", "Au", "Au", "Au", "Au", "Au", "Au", "Au", "Au", "Au", "Au", "Au", "Au", "Au", "Au", "Au", "Au", "Au", "Au", "Au", "Au", "Au", "Au", "Au", "Au", "Au", "Au", "Au", "Au", "Au"], "positions_angstrom": [[-2.454, 1.201, 5.5], [-9.702, 1.201, 5.5], [-6.848, 3.395, 5.515], [-14.096, 3.395, 5.515], [-2.361, 3.814, 5.672], [-9.609, 3.814, 5.672], [-4.039, 0.007, 5.947], [-11.287, 0.007, 5.947], [-0.706, 4.972, 5.973], [-7.954, 4.972, 5.973], [-5.944, 0.827, 6.04], [-13.192, 0.827, 6.04], [-4.441, 3.233, 6.796], [-11.689, 3.233, 6.796], [-2.484, 2.509, 7.228], [-9.733, 2.509, 7.228], [-6.286, 2.542, 7.247], [-13.534, 2.542, 7.247], [-0.796, 1.267, 7.596], [-8.044, 1.267, 7.596], [-3.631, 0.718, 7.706], [-10.879, 0.718, 7.706], [-0.757, 3.81, 7.702], [-8.005, 3.81, 7.702], [-5.897, 1.255, 9.059], [-13.146, 1.255, 9.059], [-3.083, 3.217, 9.101], [-10.331, 3.217, 9.101], [-5.81, 3.787, 9.154], [-13.059, 3.787, 9.154], [-0.362, 0.016, 9.394], [-7.61, 0.016, 9.394], [-4.152, 5.023, 9.566], [-11.4, 5.023, 9.566], [-2.184, 0.693, 9.977], [-9.432, 0.693, 9.977], [-0.681, 3.23, 10.431], [-7.926, 3.231, 10.44], [-5.975, 2.507, 10.85], [-13.223, 2.506, 10.841], [-2.507, 2.525, 11.002], [-9.756, 2.526, 11.006], [-4.315, 1.259, 11.234], [-11.564, 1.262, 11.226], [-7.04, 0.704, 11.295], [-14.295, 0.709, 11.284], [-4.216, 3.78, 11.328], [-11.46, 3.778, 11.32], [-2.152, 1.273, 12.706], [-9.406, 1.273, 12.703], [-6.466, 3.226, 12.734], [-13.725, 3.241, 12.712], [-2.073, 3.772, 12.786], [-9.312, 3.775, 12.802], [-3.839, -0.013, 13.111], [-11.094, -0.002, 13.102], [-0.379, 5.015, 13.137], [-7.624, 5.007, 13.144], [-5.653, 0.69, 13.648], [-12.916, 0.701, 13.608], [-4.16, 3.281, 14.286], [-11.418, 3.305, 14.255], [-2.176, 2.465, 14.46], [-9.45, 2.461, 14.465], [-6.074, 2.486, 14.564], [-13.317, 2.497, 14.53], [-0.513, 1.269, 14.696], [-7.785, 1.273, 14.678], [-3.196, 0.762, 14.92], [-10.532, 0.806, 14.906], [-0.473, 3.717, 14.854], [-7.705, 3.716, 14.888], [-1.518, 8.389, 17.388], [-0.007, 5.886, 17.376], [-4.436, 8.414, 17.326], [-2.966, 5.838, 17.268], [-7.279, 8.465, 17.406], [-5.845, 5.942, 17.334], [-10.168, 8.399, 17.375], [-8.732, 5.897, 17.43], [-13.034, 8.393, 17.335], [-11.62, 5.866, 17.229], [-1.493, 5.061, 19.733], [-0.03, 7.584, 19.784], [-4.362, 5.051, 19.747], [-2.934, 7.551, 19.729], [-7.272, 5.06, 19.799], [-5.825, 7.584, 19.783], [-10.202, 5.05, 19.771], [-8.734, 7.579, 19.794], [-13.07, 5.054, 19.728], [-11.636, 7.555, 19.78], [-1.485, 6.725, 22.175], [-0.035, 4.203, 22.175], [-4.384, 6.725, 22.175], [-2.934, 4.203, 22.175], [-7.283, 6.725, 22.175], [-5.834, 4.203, 22.175], [-10.182, 6.725, 22.175], [-8.733, 4.203, 22.175], [-13.082, 6.725, 22.175], [-11.632, 4.203, 22.175], [-1.485, 8.407, 24.543], [-0.035, 5.884, 24.543], [-4.384, 8.407, 24.543], [-2.934, 5.884, 24.543], [-7.283, 8.407, 24.543], [-5.834, 5.884, 24.543], [-10.182, 8.407, 24.543], [-8.733, 5.884, 24.543], [-13.082, 8.407, 24.543], [-11.632, 5.884, 24.543]]}, "structure_relaxed_by_DFT": {"cell_angstrom": [[0.0, 5.045, 0.0], [-14.496, 0.0, 0.0], [0.0, 0.0, 30.043]], "elements": ["O", "O", "O", "O", "O", "O", "Hf", "Hf", "Hf", "Hf", "O", "O", "O", "O", "Hf", "Hf", "Hf", "Hf", "O", "O", "O", "O", "O", "O", "O", "O", "O", "O", "O", "O", "Hf", "Hf", "Hf", "Hf", "O", "O", "O", "O", "Hf", "Hf", "Hf", "Hf", "O", "O", "O", "O", "O", "O", "O", "O", "O", "O", "O", "O", "Hf", "Hf", "Hf", "Hf", "O", "O", "O", "O", "Hf", "Hf", "Hf", "Hf", "O", "O", "O", "O", "O", "O", "Au", "Au", "Au", "Au", "Au", "Au", "Au", "Au", "Au", "Au", "Au", "Au", "Au", "Au", "Au", "Au", "Au", "Au", "Au", "Au", "Au", "Au", "Au", "Au", "Au", "Au", "Au", "Au", "Au", "Au", "Au", "Au", "Au", "Au", "Au", "Au", "Au", "Au", "Au", "Au"], "positions_angstrom": [[-2.454, 1.201, 5.5], [-9.702, 1.201, 5.5], [-6.848, 3.395, 5.515], [-14.096, 3.395, 5.515], [-2.361, 3.814, 5.672], [-9.609, 3.814, 5.672], [-4.039, 0.007, 5.947], [-11.287, 0.007, 5.947], [-0.706, 4.972, 5.973], [-7.954, 4.972, 5.973], [-5.944, 0.827, 6.04], [-13.192, 0.827, 6.04], [-4.441, 3.233, 6.796], [-11.689, 3.233, 6.796], [-2.484, 2.509, 7.228], [-9.733, 2.509, 7.228], [-6.286, 2.542, 7.247], [-13.534, 2.542, 7.247], [-0.796, 1.267, 7.596], [-8.044, 1.267, 7.596], [-3.631, 0.718, 7.706], [-10.879, 0.718, 7.706], [-0.757, 3.81, 7.702], [-8.005, 3.81, 7.702], [-5.897, 1.255, 9.059], [-13.146, 1.255, 9.059], [-3.083, 3.217, 9.101], [-10.331, 3.217, 9.101], [-5.81, 3.787, 9.154], [-13.059, 3.787, 9.154], [-0.362, 0.016, 9.394], [-7.61, 0.016, 9.394], [-4.152, 5.023, 9.566], [-11.4, 5.023, 9.566], [-2.184, 0.693, 9.977], [-9.432, 0.693, 9.977], [-0.679, 3.215, 10.415], [-7.925, 3.218, 10.425], [-5.974, 2.51, 10.84], [-13.223, 2.508, 10.836], [-2.5, 2.529, 10.991], [-9.751, 2.526, 11.0], [-4.319, 1.255, 11.235], [-11.57, 1.257, 11.226], [-7.031, 0.696, 11.286], [-14.284, 0.697, 11.279], [-4.218, 3.774, 11.321], [-11.46, 3.773, 11.316], [-2.142, 1.271, 12.681], [-9.408, 1.263, 12.688], [-6.469, 3.22, 12.712], [-13.729, 3.236, 12.699], [-2.067, 3.773, 12.762], [-9.301, 3.77, 12.786], [-3.839, -0.009, 13.075], [-11.1, -0.006, 13.072], [-0.38, 5.014, 13.128], [-7.625, 5.006, 13.124], [-5.653, 0.677, 13.641], [-12.916, 0.69, 13.615], [-4.158, 3.269, 14.243], [-11.414, 3.278, 14.199], [-2.18, 2.472, 14.432], [-9.45, 2.465, 14.453], [-6.064, 2.471, 14.533], [-13.311, 2.49, 14.514], [-0.517, 1.272, 14.69], [-7.79, 1.269, 14.664], [-3.185, 0.749, 14.872], [-10.522, 0.783, 14.883], [-0.474, 3.716, 14.839], [-7.691, 3.71, 14.867], [-1.513, 8.388, 17.267], [0.018, 5.882, 17.23], [-4.413, 8.427, 17.163], [-2.949, 5.86, 17.166], [-7.258, 8.491, 17.264], [-5.824, 5.966, 17.228], [-10.151, 8.402, 17.249], [-8.721, 5.924, 17.29], [-13.013, 8.394, 17.266], [-11.615, 5.88, 17.059], [-1.477, 5.079, 19.568], [-0.021, 7.604, 19.616], [-4.355, 5.053, 19.59], [-2.929, 7.559, 19.574], [-7.26, 5.071, 19.621], [-5.816, 7.602, 19.608], [-10.194, 5.064, 19.588], [-8.719, 7.598, 19.616], [-13.05, 5.071, 19.564], [-11.616, 7.557, 19.621], [-1.476, 6.739, 21.944], [-0.026, 4.216, 21.944], [-4.375, 6.739, 21.944], [-2.925, 4.216, 21.944], [-7.274, 6.739, 21.944], [-5.825, 4.216, 21.944], [-10.174, 6.739, 21.944], [-8.724, 4.216, 21.944], [-13.073, 6.739, 21.944], [-11.623, 4.216, 21.944], [-1.476, 8.42, 24.311], [-0.026, 5.898, 24.311], [-4.375, 8.42, 24.311], [-2.925, 5.898, 24.311], [-7.274, 8.42, 24.311], [-5.825, 5.898, 24.311], [-10.174, 8.42, 24.311], [-8.724, 5.898, 24.311], [-13.073, 8.42, 24.311], [-11.623, 5.898, 24.311]]}, "run_times": ["search of a film's placings with PET-MAD (112 atoms): 70 s on 16 vCPUs (AMD EPYC).", "r²SCAN+rVV10 relaxation of a slab, 5 runs (40 to 112 atoms): 59 to 522 s each on 16 vCPUs (AMD EPYC, Intel Xeon).", "r²SCAN+rVV10 levels of a slab (112 atoms): 137 s on 16 vCPUs (AMD EPYC)."]}